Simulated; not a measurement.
{"material": "amorphous Si₄O₅N₂", "defect": "W in place of Si", "method": "These results are calculated by density functional theory, in the hybrid HSE06 unless a key names another functional. The film is modelled by 6 periodic cells, with no surface, which were chosen from 32 for a low energy, a wide gap and few dangling bonds. First learned NEP potentials quenched them from the melt at about 4 K/ps and a chosen density, with springs against gas molecules, and the learned PET-MAD-S 1.6 annealed those. r²SCAN then aged each by keeping whichever of over 100 local disturbances lowered it, and r²SCAN+rVV10 relaxed it to zero stress. Plain r²SCAN then relaxed its atoms once more. Each site is a random Si atom of a cell. The film only relaxes about the defect, and isn't melted or annealed with it, so an impurity that was there during growth may be bonded otherwise. Our plane-wave PAW DFT code relaxed each charge at fixed volume and spin, first in r²SCAN (500 eV) from distorted starts and from the neighbouring charges' structures, and then in HSE06 (450 eV) from the best of those, at the k-point (¼, ¼, ¼), with Γ too for the band edges. Spin–orbit coupling and zero-point motion are left out. Charged cells have Kumagai and Oba's correction, and vertical levels that of Gake et al., both in our own code, with the film's dielectric constants from perturbation theory in r²SCAN, at Γ in one to three of its cells.", "known_error": "In our tests, mostly on vacancies, H and main-group guests in oxides and nitrides, a site's thermodynamic level in HSE06 moved by 0.05 eV in VASP at the same structures (root mean square), by 0.2 in a cell four times as large, and by 0.2 with 60% more starts, which moved a mean of six sites by 0.1. Most hardly moved, and a few by 1 eV or more. Those starts moved HSE06's vertical levels by 0.4 eV, and formation energies in both HSE06 and r²SCAN by 0.2, apart from two sites in Si₃N₄. Where we compared them, HSE06's gaps of such cells lay from about 1.5 eV under measured ones (SiO₂ and AlN) to about 1 over (Nb₂O₅), so whether a level near an edge is in a real film's gap isn't settled.", "check_against_measurements": "We found no measured level of an identified defect in an amorphous nitride. In HSE06, eleven vertical levels in amorphous oxides were 0.9 eV from measured absorption, photoemission and detrapping energies (root mean square), which misses our bar of 0.6, though an absorption also has the attraction that these leave out. The error in a change was 1.2 eV, against 2.1 for predicting none. HSE06's thermodynamic levels in two silicate glasses failed against redox potentials in melts: under 80% of pairs were in order, and changes were worse than predicting none. A melt compensates each charge and these cells don't, and the errors follow the defect's charge, by about 1 eV for each unit.", "warnings": ["Some of these results are doubtful; see the notes after them."], "definitions": "A level is the Fermi level at which two relaxed charges are equal in energy, whatever barrier lies between them. A vertical level keeps the atoms of its first charge, and has no attraction between electron and hole. Each method's edges are its own highest filled and lowest empty levels of the same cell with nothing added. They can be tail states, and they and the film's own traps can lie on the miscoordinated atoms that a fast quench leaves. U is the level at which a charge gains an electron less that at which it loses one. It is given only at sites where every carrier is on or beside the defect, and the spin on the W changes in both steps with no bond between anions made or broken, so its mean needn't be the difference of the mean levels. A carrier counts as spread if under about half of it lies in a sphere of 15 atoms' volume. So small a cell can't hold a shallow, hydrogen-like state. A state with no unpaired electron is spin-restricted. Each method has its own state of each charge, which is the lowest that it found, except that one with a spread carrier has to be 0.7 eV lower to count, and one with a carrier trapped elsewhere 0.5 eV. Charges that weren't tried can be lower, as the film itself can trap further carriers. A bond is any contact within 0.45 Å of the covalent radii's sum that no third atom bridges at over 80°. Formation energies have the Fermi level at the method's own valence edge, and exchange atoms with bcc W and Si. They leave out what the glass itself gained, where undoing the defect shows a gain. If the W held all the change, its formal valence would be the charge plus 4. An atom's spin or share is that in its Voronoi cell.", "charges_tried": ["+2", "+1", "0", "−1"], "site": "3 of 6", "place_angstrom": [4.88, 10.02, 9.55], "bonds_of_the_Si_that_was_there_in_r2scan": "O at 1.62, O at 1.62, N at 1.71, N at 1.74 Å", "the_host_cells_atoms_by_number_of_bonds_in_r2scan": {"N": {"2": 1, "3": 19}, "O": {"2": 49, "3": 1}, "Si": {"4": 40}}, "structure_before_relaxing_made_from_the_r2scan_host": {"lattice_angstrom": [[11.6, 0.267, -0.137], [0.267, 11.379, 0.111], [-0.137, 0.111, 11.269]], "positions_angstrom": {"N1": [10.66, 8.31, 9.76], "N2": [6.32, 10.65, 8.86], "N3": [9.03, 11.58, 1.66], "N4": [0.38, 2.73, 5.43], "N5": [5.75, 4.04, 0.46], "N6": [9.39, 2.13, 3.01], "N7": [0.46, 5.58, 5.05], "N8": [8.71, 9.1, 3.46], "N9": [8.63, 5.84, 7.69], "N10": [0.14, 0.65, 1.58], "N11": [6.67, 2.21, 2.33], "N12": [10.75, 4.31, 6.97], "N13": [6.75, 9.85, 6.01], "N14": [4.08, 11.04, 10.7], "N15": [3.14, 1.03, 8.37], "N16": [11.04, 7.17, 7.24], "N17": [11.23, 8.55, 4.75], "N18": [7.51, 11.49, 4.0], "N19": [1.23, 5.93, 2.29], "N20": [3.11, 2.29, 5.88], "O21": [8.53, 3.52, 9.01], "O22": [10.58, 6.41, 0.52], "O23": [11.06, 1.41, 7.45], "O24": [10.73, 4.4, 2.2], "O25": [3.9, 9.74, 8.29], "O26": [10.17, 6.84, 2.97], "O27": [8.75, 8.47, 7.62], "O28": [2.94, 11.08, 1.73], "O29": [3.9, 3.63, 8.17], "O30": [2.16, 3.85, 3.79], "O31": [10.66, 10.77, 3.22], "O32": [3.96, 5.94, 7.03], "O33": [4.07, 2.56, 1.99], "O34": [8.33, 3.08, 0.31], "O35": [1.47, 10.13, 3.6], "O36": [3.3, 7.2, 0.8], "O37": [1.34, 1.04, 10.48], "O38": [1.55, 10.59, 7.69], "O39": [4.62, 1.1, 4.02], "O40": [4.81, 9.13, 1.45], "O41": [5.85, 6.69, 0.59], "O42": [3.05, 4.59, 0.67], "O43": [1.83, 1.27, 3.64], "O44": [1.87, 7.54, 6.35], "O45": [5.56, 0.97, 6.52], "O46": [10.76, 10.06, 7.71], "O47": [6.25, 8.66, 4.02], "O48": [3.63, 11.07, 6.06], "O49": [3.56, 2.44, 10.71], "O50": [9.65, 4.41, 4.5], "O51": [1.16, 6.38, 10.83], "O52": [8.02, 4.45, 2.36], "O53": [11.61, 11.2, 5.51], "O54": [8.81, 10.16, 10.03], "O55": [7.75, 1.23, 9.98], "O56": [11.31, 10.87, 10.62], "O57": [6.25, 4.62, 7.84], "O58": [5.22, 0.18, 1.65], "O59": [1.4, 2.96, 7.97], "O60": [4.95, 8.57, 10.26], "O61": [7.26, 5.57, 10.06], "O62": [10.77, 5.58, 9.39], "O63": [6.6, 7.23, 6.44], "O64": [3.04, 6.22, 4.48], "O65": [4.67, 5.67, 9.63], "O66": [4.3, 8.2, 5.75], "O67": [10.1, 9.19, 1.02], "O68": [8.22, 11.56, 7.68], "O69": [10.29, 2.01, 10.48], "O70": [8.93, 7.15, 5.3], "Si71": [2.94, 1.07, 10.08], "Si72": [4.12, 3.39, 0.61], "Si73": [5.16, 1.51, 2.57], "Si74": [10.22, 0.91, 2.2], "Si75": [3.32, 6.95, 5.93], "Si76": [3.11, 10.95, 7.59], "Si77": [11.1, 5.98, 1.97], "Si78": [7.33, 9.91, 4.32], "Si79": [1.48, 0.11, 2.59], "Si80": [4.7, 5.01, 8.13], "Si81": [7.89, 1.13, 2.8], "Si82": [7.65, 4.85, 8.64], "Si83": [8.73, 2.47, 10.25], "Si84": [4.25, 1.02, 5.56], "Si85": [11.66, 11.25, 7.12], "Si86": [5.82, 5.58, 10.8], "Si87": [10.34, 5.67, 7.84], "Si88": [4.74, 7.85, 0.46], "Si89": [5.88, 8.44, 5.6], "Si90": [10.32, 8.54, 8.07], "Si91": [9.41, 10.02, 2.23], "Si92": [8.19, 7.19, 6.76], "Si93": [10.2, 9.68, 10.7], "Si94": [9.71, 7.88, 4.1], "Si95": [9.41, 3.85, 3.0], "Si96": [1.88, 2.52, 4.67], "Si97": [2.24, 5.98, 0.85], "Si98": [0.07, 2.6, 7.14], "Si99": [2.92, 2.53, 7.57], "Si100": [11.06, 4.46, 5.28], "Si101": [11.49, 0.99, 10.96], "Si102": [11.18, 6.78, 10.39], "Si103": [7.14, 3.5, 1.34], "Si104": [1.76, 5.41, 3.88], "Si105": [6.72, 11.09, 7.17], "Si106": [0.36, 7.08, 5.94], "Si107": [7.88, 11.23, 9.26], "Si108": [11.73, 10.12, 4.33], "Si109": [4.36, 10.63, 1.11], "W110": [4.88, 10.02, 9.55]}}, "gap_in_hse06_ev": 5.06, "gap_in_r2scan_ev": 4.09, "levels": [{"charges": "+2/+1", "above_valence_edge_in_hse06_ev": 0.22, "below_conduction_edge_in_hse06_ev": 4.84, "above_valence_edge_in_r2scan_ev": -0.29}, {"charges": "+1/0", "above_valence_edge_in_hse06_ev": 2.0, "below_conduction_edge_in_hse06_ev": 3.07, "above_valence_edge_in_r2scan_ev": 1.39}, {"charges": "0/−1", "above_valence_edge_in_hse06_ev": 2.98, "below_conduction_edge_in_hse06_ev": 2.09, "above_valence_edge_in_r2scan_ev": 2.17}], "vertical_levels": [{"from_charge": "+2", "to_charge": "+1", "above_valence_edge_in_hse06_ev": 1.32, "below_conduction_edge_in_hse06_ev": 3.74}, {"from_charge": "+1", "to_charge": "+2", "above_valence_edge_in_hse06_ev": -0.88, "below_conduction_edge_in_hse06_ev": 5.94, "notes_on_hse06": ["Here it lies within the valence band."]}, {"from_charge": "+1", "to_charge": "0", "above_valence_edge_in_hse06_ev": 3.21, "below_conduction_edge_in_hse06_ev": 1.85}, {"from_charge": "0", "to_charge": "+1", "above_valence_edge_in_hse06_ev": 0.68, "below_conduction_edge_in_hse06_ev": 4.38}, {"from_charge": "0", "to_charge": "−1", "above_valence_edge_in_hse06_ev": 5.22, "below_conduction_edge_in_hse06_ev": -0.15, "notes_on_hse06": ["Here it lies within the conduction band."]}, {"from_charge": "−1", "to_charge": "0", "above_valence_edge_in_hse06_ev": 1.64, "below_conduction_edge_in_hse06_ev": 3.42}], "u_by_charge_in_hse06_ev": {"+1": 1.77, "0": 0.98}, "states_in_hse06": [{"charge": "+2", "unpaired_electrons": 0, "lowest_of_the_charges_tried_at_fermi_levels": "below 0.22 eV", "formation_energy_in_r2scan_ev": 3.91, "correction_included_in_hse06_ev": 1.76, "bonds_of_the_added_W": "O at 1.77, O at 1.80, N at 1.84, N at 1.86, N at 2.61 Å", "other_minima": [{"uncorrected_energy_over_this_in_hse06_ev": 0.55, "unpaired_electrons": 2, "carriers": "some trapped elsewhere in the film"}], "unpaired_electrons_tried_in_either_method": [0, 2], "starts": {"HSE06": 2, "r²SCAN": 15}, "largest_force_ev_per_angstrom": 0.018, "relaxed_positions_of_atoms_that_moved_over_0.15_angstrom": {"N14": [4.02, 11.14, 10.87], "N15": [3.21, 0.9, 8.43], "O25": [3.56, 9.71, 8.15], "O28": [2.78, 10.88, 1.83], "O31": [10.65, 10.67, 3.08], "O35": [1.37, 10.3, 3.88], "O38": [1.48, 10.91, 7.1], "O39": [4.72, 1.47, 4.08], "O45": [5.72, 1.11, 6.52], "O46": [10.93, 10.06, 7.83], "O48": [3.92, 11.1, 6.02], "O53": [11.03, 11.2, 5.48], "O58": [5.06, 0.16, 1.87], "O59": [1.43, 2.78, 8.07], "O60": [4.8, 8.62, 10.3], "O67": [9.96, 9.11, 0.96], "Si76": [3.01, 11.06, 7.35], "Si84": [4.4, 1.15, 5.57], "Si85": [11.47, 11.34, 7.02], "Si105": [6.87, 11.17, 6.99], "Si108": [11.55, 10.14, 4.38], "Si109": [4.26, 10.61, 1.31], "W110": [4.72, 10.17, 9.44]}}, {"charge": "+1", "unpaired_electrons": 1, "carriers": "on or beside the defect", "lowest_of_the_charges_tried_at_fermi_levels": "above 0.22 eV and below 2.00 eV", "formation_energy_in_r2scan_ev": 3.63, "correction_included_in_hse06_ev": 0.52, "bonds_of_the_added_W": "O at 1.85, O at 1.86, N at 1.89, N at 1.91, N at 2.57 Å", "atoms_with_most_spin": [{"atom": "W110", "spin": 0.73}], "other_minima": [{"uncorrected_energy_over_this_in_hse06_ev": 0.1, "unpaired_electrons": 1}], "unpaired_electrons_tried_in_either_method": [1], "starts": {"HSE06": 3, "r²SCAN": 10}, "largest_force_ev_per_angstrom": 0.025, "relaxed_positions_of_atoms_that_moved_over_0.15_angstrom": {"N2": [6.36, 10.75, 8.74], "N14": [3.96, 11.15, 10.87], "N15": [3.18, 0.9, 8.43], "O23": [10.89, 1.48, 7.46], "O25": [3.26, 9.67, 8.29], "O28": [2.82, 10.86, 1.89], "O31": [10.64, 10.67, 3.07], "O35": [1.35, 10.32, 3.91], "O38": [1.45, 11.03, 6.99], "O39": [4.66, 1.31, 4.05], "O45": [5.73, 1.1, 6.47], "O46": [10.98, 10.06, 7.82], "O48": [3.93, 11.03, 6.11], "O53": [10.94, 11.19, 5.48], "O58": [5.1, 0.14, 1.79], "O59": [1.43, 2.79, 8.04], "O60": [4.73, 8.51, 10.18], "O67": [9.96, 9.12, 0.96], "Si76": [2.96, 11.0, 7.41], "Si85": [11.44, 11.37, 7.0], "Si105": [6.86, 11.16, 7.03], "Si108": [11.53, 10.16, 4.39], "Si109": [4.26, 10.59, 1.26], "W110": [4.68, 10.18, 9.39]}}, {"charge": "0", "unpaired_electrons": 2, "carriers": "on or beside the defect", "lowest_of_the_charges_tried_at_fermi_levels": "above 2.00 eV and below 2.98 eV", "formation_energy_in_r2scan_ev": 5.02, "bonds_of_the_added_W": "O at 1.92, N at 1.94, N at 1.95, O at 1.95 Å", "atoms_with_most_spin": [{"atom": "W110", "spin": 1.51}, {"atom": "O60", "spin": 0.13, "from_the_added_atom_angstrom": 1.9, "bonds": "Si at 1.60, W at 1.95 Å"}, {"atom": "O25", "spin": 0.13, "from_the_added_atom_angstrom": 1.9, "bonds": "Si at 1.61, W at 1.92 Å"}], "other_minima": [{"uncorrected_energy_over_this_in_hse06_ev": 0.21, "unpaired_electrons": 0}], "unpaired_electrons_tried_in_either_method": [0, 2], "starts": {"HSE06": 3, "r²SCAN": 15}, "largest_force_ev_per_angstrom": 0.021, "relaxed_positions_of_atoms_that_moved_over_0.15_angstrom": {"N2": [6.44, 10.72, 8.74], "N11": [6.63, 2.12, 2.1], "N14": [4.06, 11.2, 10.9], "N18": [7.44, 11.45, 3.86], "O25": [3.48, 9.63, 8.21], "O27": [8.9, 8.56, 7.57], "O28": [2.73, 10.81, 1.82], "O35": [1.36, 10.29, 3.89], "O36": [3.3, 7.08, 1.22], "O38": [1.55, 10.95, 7.01], "O39": [4.77, 1.58, 4.13], "O41": [5.83, 6.8, 0.44], "O45": [5.78, 1.14, 6.51], "O46": [11.04, 10.06, 7.84], "O48": [3.98, 11.12, 6.08], "O51": [1.2, 6.5, 10.93], "O53": [11.02, 11.19, 5.51], "O58": [4.94, 0.08, 2.03], "O60": [4.14, 8.36, 10.25], "O63": [6.66, 7.33, 6.56], "O68": [8.39, 11.59, 7.59], "Si76": [3.09, 10.99, 7.44], "Si81": [7.82, 1.07, 2.67], "Si84": [4.42, 1.17, 5.61], "Si85": [11.56, 11.34, 7.02], "Si88": [4.55, 7.79, 0.49], "Si105": [6.87, 11.17, 7.07], "Si107": [8.02, 11.28, 9.17], "Si108": [11.54, 10.15, 4.4], "Si109": [4.23, 10.59, 1.26]}}, {"charge": "−1", "unpaired_electrons": 1, "carriers": "on or beside the defect", "lowest_of_the_charges_tried_at_fermi_levels": "above 2.98 eV", "formation_energy_in_r2scan_ev": 7.19, "correction_included_in_hse06_ev": 0.15, "bonds_of_the_added_W": "O at 1.78, O at 1.92, N at 2.00, N at 2.14, Si at 2.43 Å", "atoms_with_most_spin": [{"atom": "W110", "spin": 0.7}], "other_minima": [{"uncorrected_energy_over_this_in_hse06_ev": 0.77, "unpaired_electrons": 1}], "unpaired_electrons_tried_in_either_method": [1, 3], "starts": {"HSE06": 2, "r²SCAN": 22}, "largest_force_ev_per_angstrom": 0.04, "relaxed_positions_of_atoms_that_moved_over_0.15_angstrom": {"N2": [6.38, 10.89, 8.75], "N13": [6.9, 9.97, 6.05], "N18": [7.41, 11.44, 3.83], "O23": [11.33, 1.36, 7.49], "O25": [5.22, 8.8, 7.65], "O29": [4.04, 3.62, 8.04], "O36": [3.3, 7.04, 1.26], "O38": [1.79, 10.47, 7.72], "O41": [5.79, 6.84, 0.39], "O45": [5.71, 1.16, 6.38], "O46": [10.94, 10.05, 7.73], "O47": [6.25, 8.67, 4.22], "O48": [3.86, 11.07, 6.18], "O51": [1.2, 6.52, 10.94], "O53": [11.81, 11.13, 5.55], "O59": [1.48, 3.14, 7.9], "O60": [3.99, 8.37, 10.27], "O62": [10.91, 5.62, 9.4], "O66": [4.3, 8.13, 5.52], "O68": [8.36, 11.76, 7.66], "Si76": [3.34, 10.97, 7.74], "Si85": [11.92, 11.19, 7.16], "Si88": [4.49, 7.81, 0.51], "Si89": [5.84, 8.57, 5.9], "Si105": [6.86, 11.28, 7.1], "W110": [4.84, 9.68, 9.15]}}], "notes_on_the_results": {"warnings": ["HSE06 often shares a hole between two O in silica, as at five of our six sites of Al there, where spin resonance finds it on one."]}}